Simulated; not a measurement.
{"formula": "BaLa2In2O7", "space_group": "P4_2/mnm", "property": "point defect", "of": {"defect": "K on Ba's site"}, "method": {"name": "DD-RSH-CAM supercell at one k-point, with the atoms held where r²SCAN left them after a search in PBEsol, and corrected for its size", "program": "VASP 6.6.1, with our DFT code for the band gap and the permittivities, and pydefect 0.10.1 for the correction", "known_error": "Four deep acceptors' levels were 0.4 to 1.2 eV deeper than measured."}, "notes": ["Charges from +1 to −1 were calculated, in a supercell of 96 atoms whose images lie 8.4 Å apart. There, at one mean-value k-point, away from Γ, VASP relaxed ten defect structures with PBEsol, and then, with r²SCAN, the best at each charge that the defect held. A relaxation stops, often at its first step in the second functional, once it is predicted to gain under 4 meV more in the first or 8 meV in the second, and that gain is counted. One that runs out of steps may have up to 50 meV left. The size correction (after Kumagai and Oba) uses a static permittivity of 22.", "VASP then ran DD-RSH-CAM on four of the defect's structures and on the perfect cell, with the atoms held. Those are the states that were stable in r²SCAN or might become so, and the hybrid hasn't tested any other charge. The valence-band top is the perfect cell's highest level, moved by r²SCAN's step from its k-point to the true top, and the gap of 5.2 eV is DD-RSH-CAM's by our DFT code. DD-RSH-CAM's share of exact exchange falls from 100% at short range to 23% at long range, which is the inverse of the crystal's electronic permittivity, and is half way between at 0.3 Å.", "The exact exchange is cut off at 7.1 Å, the radius of a sphere of the supercell's volume, but the nearest images lie only 8.4 Å apart. A bond's or an ion's electrons spread over an Å or two, so they partly exchange with their own copies, which lowers the valence band, and can put a level in DD-RSH-CAM too high in the gap by perhaps 0.2 eV.", "The remaining notes are on the crystal's structure and ground state.", "The gap in r²SCAN is typically 20 to 30% too narrow, by our tests."], "caution": "Some of these results are doubtful; see the notes after them.", "values": {"stable_charges": null, "transition_levels": null}, "structure": {"cell": {"a": 5.942, "c": 20.798}, "sites": [["Ba", "4f", 0.2421, 0.2421, 0], ["La", "8j", 0.2257, 0.2257, 0.1846], ["In", "8j", 0.2424, 0.2424, 0.3989], ["O", "4e", 0, 0, 0.0914], ["O", "4e", 0, 0, 0.3679], ["O", "4g", 0.2969, 0.7031, 0], ["O", "8h", 0, 0.5, 0.1131], ["O", "8j", 0.3136, 0.3136, 0.29]], "relaxed_in": "r²SCAN", "starting_structure": "a measured one from the Crystallography Open Database"}, "ground_state": {"method": "r²SCAN", "program": "our DFT code", "energy_above_hull_meV_per_atom": 0, "magnetic_order": "none"}, "notes_on_the_results": {"notes": ["Its levels in DD-RSH-CAM aren't settled, since the exact exchange reaches too far for a supercell of this shape.", "Counting from the valence-band top, the study from r²SCAN's energies, in HSE06's gap of 4.1 eV, has (0/−1) at 0.60 eV. That puts (0/−1) 3.48 eV below HSE06's conduction-band bottom. That study's energy at a charge of 0 isn't plain r²SCAN's, whose self-interaction tends to spread a carrier. The trapped hole's energy is taken from its orbital, as calculated in the same structure without that carrier.", "These further numbers aren't settled. By DD-RSH-CAM's own states, at +1, 0 and −1, (+1/0) lies 1.00 eV above the valence-band top, and (0/−1) lies 1.47 eV above the valence-band top."]}, "run_times": {"this_property": ["Our DFT code, r²SCAN DFPT permittivity and Born charges with their ground state (48 atoms, 16 k-points, further k-points of its own for the field's response): 76 s on 16 vCPUs (AMD EPYC).", "Our DFT code, RPA@r²SCAN dielectric matrix at one q-point with its ground state (48 atoms, 2 k-points, 3,063 empty bands, 100 eV screening cutoff): 5.1 min on 16 vCPUs (AMD EPYC).", "Our DFT code, DD-RSH-CAM single point (48 atoms, 16 k-points): 3.6 min on 32 vCPUs (AMD EPYC).", "Our DFT code, DD-RSH-CAM's screened stand-in single point with band energies (48 atoms, 16 k-points, bands at 1 k-point): 4.5 min on 32 vCPUs (AMD EPYC).", "Our DFT code, r²SCAN single point (48 atoms, 16 k-points): 24 s on 4 vCPUs (AMD EPYC).", "Our DFT code, HSE06 single point with band energies (48 atoms, 16 k-points, bands at 1 k-point): 5.1 min on 32 vCPUs (AMD EPYC).", "Our DFT code, r²SCAN single point with band energies (48 atoms, 36 k-points, bands at 4 k-points): 16 s on 16 vCPUs (AMD EPYC).", "Our DFT code, r²SCAN DFPT Γ-point phonons, permittivity and Born charges with their ground state (48 atoms, 16 k-points, further k-points of its own for the field's response): 3.8 min on 16 vCPUs (AMD EPYC).", "pydefect, finite-size charge corrections, 20 runs: 2 to 7 s each on 4 vCPUs, summing to 63 s.", "Its runs, timed or not, include those on the perfect crystal, and the semilocal search for the defect's structures."]}}